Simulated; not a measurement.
{"formula": "Ag2Bi2O2SeS", "space_group": "P4mm", "property": "band gap", "method": {"name": "HSE06, without phonons or spin–orbit coupling, but for the values that name the coupling", "program": "dft", "known_error": "In our tests on 56 compounds of Tl, Pb or Bi, HSE06 without spin–orbit coupling missed the measured gap by 0.5 eV on average, and was usually too wide."}, "notes": ["HSE06's band edges were sought on its k-mesh, at points where the ground state's bands lie at or near their edges, and where its own levels pointed to a narrower gap. So a place that symmetry doesn't fix is usually taken from those bands, and is only rough.", "The change that spin–orbit coupling makes to the gap is from HSE06 made self-consistent with it.", "In our tests on 16 gaps under 4 eV, HSE06 with the coupling was 0.2 eV narrower than measured on average, and it can be 1 eV narrower in an ionic crystal.", "Coordinates of k are in the reciprocal axes of the conventional cell.", "The remaining notes are on the crystal's structure and ground state.", "The ground state's two gaps alone don't show whether spin–orbit coupling has inverted the bands."], "structure": {"cell": {"a": 3.967, "c": 9.389}, "sites": [["Ag", "2c", 0.5, 0, 0], ["Bi", "1a", 0, 0, 0.356], ["Bi", "1b", 0.5, 0.5, 0.6194], ["O", "2c", 0.5, 0, 0.4865], ["Se", "1a", 0, 0, 0.7914], ["S", "1b", 0.5, 0.5, 0.1914]], "relaxed_in": "r²SCAN", "starting_structure": "a calculated one from the Open Quantum Materials Database"}, "values": {"band_gap_eV": 1.21, "gap_type": "indirect", "valence_top_at": "near k = (0.19, 0.19, 0)", "conduction_bottom_at": "Z", "least_direct_gap_eV": 1.5, "least_direct_gap_at": "Z", "band_gap_with_spin_orbit_eV": 0.92, "least_direct_gap_with_spin_orbit_eV": 1.17}, "ground_state": {"method": "r²SCAN", "program": "dft", "energy_above_hull_meV_per_atom": 6, "band_gap_eV": 0.79, "band_gap_with_spin_orbit_eV": 0.55, "magnetic_order": "none"}, "run_times": {"this_property": ["HSE06 single point with band energies (8 atoms, 147 k-points, bands at 5 k-points): 38 s on 16 vCPUs (AMD EPYC).", "HSE06 single point (8 atoms, 147 k-points): 38 s on 16 vCPUs (AMD EPYC).", "HSE06+SOC single point with band energies (8 atoms, 147 k-points, bands at 2 k-points): 2.8 min on 32 vCPUs (AMD EPYC).", "Together these used 1.8 vCPU-hours."]}}